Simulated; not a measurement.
{"formula": "WMoS4", "space_group": "P-3m1", "property": "point defect", "of": {"defect": "W vacancy"}, "method": {"name": "r²SCAN+rVV10 supercell at one k-point, searched from several starting structures in PBEsol, corrected for its size, and set against HSE06's band edges", "program": "VASP 6.6.1, with our DFT code for the band edges and the permittivity, and pydefect 0.10.1 for the correction", "known_error": "This sort of defect wasn't checked systematically, but donors' levels deeper than 0.1 eV were 0.4 eV from measured ones on average, and anion vacancies' 0.6 eV; formation energies were 0.5 eV off for Schottky and Frenkel pairs, nearly all in halides, and a like calculation of neutral oxygen vacancies was 0.8 eV off."}, "notes": ["Charges from +2 to −4 were calculated, in a supercell of 108 atoms whose images lie 9.5 Å apart. There, at one mean-value k-point, away from Γ, VASP relaxed 44 defect structures with PBEsol, and then, with r²SCAN+rVV10, the best at each charge that the defect held. A relaxation stops, often at its first step in the second functional, once it is predicted to gain under 4 meV more in the first or 8 meV in the second, and that gain is counted. One that runs out of steps may have up to 50 meV left. The size correction (after Kumagai and Oba) uses a static permittivity of 5.6 to 14.0 by axis.", "Each charge's spin was chosen at a k-point that splits degenerate levels, and in PBEsol unless another came close there, so a higher one may be the true one."], "caution": "The crystal's structure or ground state is in some doubt; see the notes after the results.", "structure": {"cell": {"a": 3.172, "c": 24.925}, "sites": [["W", "2d", "1/3", "2/3", 0.1253], ["Mo", "2d", "1/3", "2/3", 0.6247], ["S", "2d", "1/3", "2/3", 0.3128], ["S", "2d", "1/3", "2/3", 0.4377], ["S", "2d", "1/3", "2/3", 0.8121], ["S", "2d", "1/3", "2/3", 0.9374]], "relaxed_in": "r²SCAN+rVV10", "starting_structure": "a calculated one from the Alexandria database"}, "values": {"host_band_gap_eV": 1.35, "stable_charges": [0, -1, -2], "transition_levels": [{"charges": "0/-1", "above_valence_band_eV": 0.4, "below_conduction_band_eV": 0.95}, {"charges": "-1/-2", "above_valence_band_eV": 0.7, "below_conduction_band_eV": 0.65}], "formation_energy_with_fermi_level_at_valence_band_top_eV": {"0": 4.08, "-1": 4.47, "-2": 5.17}, "formation_energy_with_fermi_level_in_mid_gap_eV": 3.8, "growth_for_these_energies": {"favours_the_defect": "most", "chemical_potentials_from_elements_at_0_K_eV": {"W": -2.75}, "in_equilibrium_with": ["elemental S", "solid MoS₂ from the Materials Project"]}, "opposite_growth": {"chemical_potentials_from_elements_at_0_K_eV": {"W": 0.0}, "in_equilibrium_with": ["elemental W"], "adds_to_formation_energy_eV": 2.75}, "capture_of_a_carrier": {"charge_before": -2, "captures": "hole", "zero_phonon_line_eV": 0.7, "relaxation_energy_eV": 0.08, "mean_phonon_energy_meV": 26, "huang_rhys_factor": 3.1, "classical_barrier_to_nonradiative_capture_eV": 1.2, "emission_peak_if_radiative_eV": 0.62, "emission_width_at_300_K_eV": 0.16}}, "ground_state": {"method": "r²SCAN+rVV10", "program": "our DFT code", "energy_above_hull_meV_per_atom": 0, "magnetic_order": "none"}, "notes_on_the_results": {"notes": ["Aligned by the mean electrostatic potential, HSE06's valence-band top lies 0.25 eV below r²SCAN+rVV10's, and its conduction-band bottom 0.09 eV above r²SCAN+rVV10's, whose gap is 1.01 eV with the supercell's settings. These values leave out spin–orbit coupling, which narrows the ground state's gap by 0.02 eV. Unless it is said below, a deep level stays put while those edges move, so its depth changes by that edge's shift.", "At a charge of −2, its 6 nearest S (at first 2.41 Å away) move by up to 0.1 Å outwards and 0.1 Å inwards. At a charge of −1, with one unpaired electron and 77% of the atoms' spin on four W, its 6 nearest S (at first 2.41 Å away) move by under 0.05 Å on average. At a charge of 0, its 6 nearest S (at first 2.41 Å away) move by under 0.05 Å on average.", "At a charge of −2 the defect can capture a hole from the valence-band top, which frees 0.70 eV. The atoms then move, by 2.0 amu^½ Å in mass-weighted distance, and give 0.08 eV to phonons, so the emission peaks at 0.62 eV. By the forces that set off that motion, the phonons' mean energy is 26 meV, and so the Huang–Rhys factor is 3.1. That makes the band 0.11 eV wide at half its height in the cold, and 0.16 eV at 300 K. The two states' parabolas cross 1.2 eV up, which is the classical barrier to capture without light. Any error in HSE06's gap passes into these energies. Stiff modes rule the phonons' mean energy, so the Huang–Rhys factor is a lower bound. In our tests in GaN, this method's emission peaks were 0.15 to 0.9 eV too low.", "At a charge of −2 or above, the vacancy's holes can bond the anions around it in many ways. So further starting structures brought those anions together, or moved one towards the empty site. The most promising new structures, if any, were also relaxed in r²SCAN+rVV10, and count where it finds them clearly lower. A still lower one isn't ruled out. The spin isn't settled, since with two unpaired electrons the charge of 0 lies only about 0.04 eV higher than with none; and with three unpaired electrons the charge of −1 lies only about 0.11 eV higher than with one. Not every starting structure settled in the search for a distortion that traps a hole at a charge of −2, so a lower state at a charge of −1 may have been missed.", "The remaining notes are on the crystal's structure and ground state.", "The crystal's relaxation moved far from the starting structure.", "At its size, the gap in r²SCAN+rVV10 is typically 20 to 40% too narrow, by our tests, and can be under half the real one."]}, "run_times": {"this_property": ["Our DFT code, r²SCAN single point, 2 runs (12 atoms): 4 s (49 k-points) and 21 s (225 k-points) on 4 vCPUs.", "Our DFT code, r²SCAN single point with band energies (12 atoms, 144 k-points, bands at 122 k-points): 8 s on 16 vCPUs (AMD EPYC).", "Our DFT code, r²SCAN single point with band energies, 3 runs (12 atoms, 144 k-points): from 6 s (bands at 21 k-points) to 20 s (bands at 17 k-points) on 4 vCPUs, summing to 34 s.", "Our DFT code, HSE06 single point with band energies (12 atoms, 144 k-points, bands at 1 k-point): 1.9 min on 16 vCPUs (AMD EPYC).", "Our DFT code, HSE06 single point (12 atoms, 144 k-points): 61 s on 16 vCPUs (AMD EPYC).", "Our DFT code, r²SCAN DFPT Γ-point phonons, permittivity and Born charges with their ground state (12 atoms, 144 k-points, further k-points of its own for the field's response): 44 s on 16 vCPUs (AMD EPYC).", "pydefect, finite-size charge corrections, 38 runs: 2 to 5 s each on 4 vCPUs, summing to 1.8 min.", "Its runs, timed or not, include those on the perfect crystal, and any on an element, but not those behind its hull of competing phases."]}}